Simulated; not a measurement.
{"formula": "Ba3Si2As4", "space_group": "C2/c", "property": "effective masses", "method": {"name": "r²SCAN+rVV10 without spin–orbit coupling or phonons, as the bare bands' conductivity masses, averaged over each edge's carriers at 300 K", "program": "The DFT code and BoltzTraP2 26.3.1"}, "notes": ["A carrier's mass is the harmonic mean over directions.", "The distance to the next band is the least at one k-point, among the states within 0.1 eV of the edge.", "Coordinates of k are in the reciprocal axes of the conventional cell.", "The remaining notes are on the crystal's structure and ground state.", "A crystal with this formula and space group has been made, but this one began from another, predicted structure, and needn't have the same arrangement of atoms."], "caution": "Some of these results are doubtful; see the notes after them.", "values": {"electron_mass_mₑ": 0.31, "electron_masses_by_direction_mₑ": {"at 23° from [10−1]": 0.23, "along b": 0.29, "at 20° from [101]": 0.53}, "electron_density_of_states_mass_mₑ": 0.31, "effective_density_of_conduction_states_at_300_K_per_cm3": 4.3e+18, "conduction_bottom_at": "Γ", "distance_to_the_next_conduction_band_eV": 0.82, "hole_mass_mₑ": 0.81, "hole_masses_by_direction_mₑ": {"at 2° from the normal to the ab plane": 0.4, "along b": 0.99, "at 2° from a": 5.6}, "hole_density_of_states_mass_mₑ": 2.0, "effective_density_of_valence_states_at_300_K_per_cm3": 7.2e+19, "valence_top_at": "near k = (1, 0.27, 0)", "distance_to_the_next_valence_band_eV": 0.06}, "structure": {"cell": {"a": 15.982, "b": 9.33, "c": 6.929, "beta": 97.39}, "sites": [["Ba", "4e", 0, 0.0091, 0.25], ["Ba", "8f", 0.1257, 0.3757, 0.5482], ["Si", "8f", 0.1924, 0.161, 0.994], ["As", "8f", 0.0698, 0.2835, 1.019], ["As", "8f", 0.2054, 0.0647, 0.666]], "relaxed_in": "r²SCAN+rVV10", "starting_structure": "a calculated one from the Alexandria database"}, "ground_state": {"method": "r²SCAN+rVV10", "program": "dft", "energy_above_hull_meV_per_atom": 89, "magnetic_order": "none"}, "notes_on_the_results": {"notes": ["The gap of these bands, 0.40 eV, is well under HSE06's with spin–orbit coupling, 0.67, so a light band's mass is probably too light.", "The remaining notes are on the crystal's structure and ground state.", "The crystal lies 89 meV per atom above another structure of this formula, a measured one (COD 7222712) in space group C2/c too but with its atoms arranged differently.", "In r²SCAN+rVV10, a gap as narrow as this crystal's is often half the real one, or less."], "on_the_method": {"known_error": "These bands' gap is far from HSE06's, which our tests don't cover, and a light band's mass can then be off by a factor of two or more."}}, "run_times": {"this_property": ["r²SCAN+rVV10 single point with band energies, 6 runs (18 atoms, 48 k-points): from 34 s (bands at 247 k-points) to 67 s (bands at 320 k-points) on 16 vCPUs (Intel Xeon), summing to 4.6 min.", "BoltzTraP2, band interpolation and Boltzmann transport (18 atoms, 5 bands, 764 irreducible k-points): 28 s on 4 vCPUs (AMD EPYC).", "Together these used 75 vCPU-minutes."]}}